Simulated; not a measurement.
{"formula": "CaW(PO4)2", "space_group": "C2/m", "property": "phonon spectrum", "method": {"name": "harmonic phonons by finite displacements in r²SCAN+U", "program": "Our DFT code for the forces and phonopy 4.13 for the interpolation, with our own scripts for the force constants and sums", "known_error": "In our tests of r²SCAN, 11 of 136 crystals with a measured structure had an imaginary mode, and in 7 crystals whose lowest mode was at 20i to 73i cm⁻¹, VASP's lay within 9 cm⁻¹ of it."}, "notes": ["The force constants are from frozen waves at 8 distinct wavevectors, on a superlattice that is at least 9 Å across.", "Its magnetic state has less symmetry than its space group, as has any distortion that comes with it, which can split modes, and where it makes two kinds of one named point, the softer is listed.", "The LO–TO splitting is from Born charges and ε∞ found by perturbation theory in our DFT code with PBEsol+U, on the crystal as relaxed in PBEsol+U, with a U of 6.2 eV on W, so the longitudinal modes and the highest frequency are less sure than the rest.", "The optical frequencies at Γ are without the shift of the longitudinal modes.", "The zone's boundary is listed only where a wave doubles the cell.", "The dispersion's lines are in the reciprocal axes of the conventional cell, and run from Γ up to the wave that doubles the primitive cell. A point with * is interpolated, which is least sure for the lowest branches, and can make a real mode imaginary. At ζ = 0 the longitudinal modes have their shift for that direction. On a superlattice under 10 Å across, a low mode with * can be off by half or more, as one was in our test of HfVGe. The moments make some equivalent directions unlike. Each line is only one of those, and its indices don't say which.", "A negative frequency is an imaginary one.", "Wavevectors q are in the reciprocal axes of the conventional cell.", "The values leave out spin–orbit coupling.", "The remaining notes are on the crystal's structure and ground state.", "The gap in r²SCAN+U may be too narrow, but a U on Mo or W can also open a gap in a crystal that is really a metal.", "The magnetic orders were compared without spin–orbit coupling, which is strong on W, and can change which is lowest.", "r²SCAN+U can choose the wrong magnetic order, or give one to a crystal that really has none."], "caution": "Some of these results are doubtful; see the notes after them.", "values": {"has_imaginary_modes": true, "most_imaginary_frequency_cm-1": -211, "most_imaginary_at": "q = (1, 0, 0)", "highest_frequency_cm-1": 1224, "optical_frequencies_at_gamma_cm-1": [-171, 44, 140, 146, 153, 167, 200, 224, 227, 228, 245, 274, 276, 376, 378, 437, 438, 456, 459, 527, 536, 550, 569, 655, 678, 820, 928, 940, 964, 981, 1022, 1146, 1216], "highest_longitudinal_frequency_at_gamma_cm-1": 1224, "frequencies_at_zone_boundary_cm-1": {"q = (1, 0, 0)": [-211, 33, 42, 98, 121, 146, 161, 163, 205, 213, 220, 223, 246, 266, 270, 297, 317, 330, 340, 439, 454, 495, 546, 555, 563, 583, 671, 676, 813, 945, 950, 981, 990, 1109, 1170, 1186], "q = (0, 0, 1/2)": [-209, -45, 57, 67, 86, 122, 147, 158, 161, 197, 223, 224, 232, 261, 290, 304, 383, 395, 441, 452, 453, 460, 528, 536, 549, 568, 676, 684, 819, 930, 941, 962, 1003, 1021, 1216, 1221], "q = (1, 0, 1/2)": [-194, 30, 67, 106, 116, 141, 151, 185, 192, 193, 215, 219, 251, 259, 262, 288, 336, 337, 338, 431, 461, 494, 544, 555, 573, 574, 656, 689, 812, 946, 954, 978, 992, 1101, 1162, 1193], "q = (1/2, 1/2, 0)": [51, 82, 97, 100, 149, 158, 177, 190, 196, 199, 212, 240, 246, 277, 284, 298, 301, 348, 426, 427, 480, 494, 518, 550, 576, 585, 646, 673, 901, 925, 960, 989, 997, 1123, 1167, 1175], "q = (1/2, 1/2, 1/2)": [75, 92, 102, 109, 140, 140, 168, 190, 192, 204, 228, 230, 239, 258, 285, 289, 302, 354, 424, 428, 487, 494, 522, 548, 563, 588, 663, 667, 905, 926, 967, 981, 998, 1097, 1176, 1181]}, "dispersion_cm-1": {"(ζ, 0, 0)": {"ζ = 0": [-171, 0, 0, 0, 44, 140, 146, 153, 167, 207, 224, 227, 228, 251, 276, 319, 377, 378, 437, 454, 456, 459, 536, 550, 553, 569, 655, 678, 820, 940, 964, 972, 1022, 1067, 1171, 1216], "ζ = 1/2*": [-196, -48, 54, 76, 86, 139, 146, 166, 190, 204, 220, 226, 244, 258, 282, 289, 347, 361, 390, 439, 457, 488, 540, 554, 564, 568, 661, 681, 822, 937, 950, 988, 991, 1099, 1170, 1201], "ζ = 1": [-211, 33, 42, 98, 121, 146, 161, 163, 205, 213, 220, 223, 246, 266, 270, 297, 317, 330, 340, 439, 454, 495, 546, 555, 563, 583, 671, 676, 813, 945, 950, 981, 990, 1109, 1170, 1186]}, "(0, ζ, 0)": {"ζ = 0": [-171, 0, 0, 0, 100, 143, 146, 153, 167, 200, 227, 228, 230, 245, 274, 327, 376, 378, 437, 438, 456, 478, 527, 536, 550, 573, 655, 678, 820, 928, 964, 981, 1022, 1100, 1146, 1216], "ζ = 1/2*": [55, 91, 98, 122, 137, 152, 171, 172, 194, 209, 224, 241, 253, 254, 290, 300, 322, 336, 424, 432, 464, 500, 517, 553, 558, 596, 647, 670, 902, 936, 954, 965, 1023, 1118, 1159, 1183], "ζ = 1": [-211, 33, 42, 98, 121, 146, 161, 163, 205, 213, 220, 223, 246, 266, 270, 297, 317, 330, 340, 439, 454, 495, 546, 555, 563, 583, 671, 676, 813, 945, 950, 981, 990, 1109, 1170, 1186]}, "(0, 0, ζ)": {"ζ = 0": [-171, 0, 0, 0, 44, 140, 147, 153, 167, 214, 224, 227, 228, 249, 276, 302, 378, 396, 437, 453, 456, 459, 527, 536, 550, 569, 678, 680, 820, 929, 940, 964, 1001, 1022, 1215, 1216], "ζ = 1/4*": [-193, -16, 38, 52, 57, 134, 143, 158, 164, 206, 219, 225, 236, 255, 290, 296, 380, 396, 439, 452, 455, 460, 527, 536, 549, 568, 677, 682, 820, 929, 940, 963, 1002, 1022, 1215, 1219], "ζ = 1/2": [-209, -45, 57, 67, 86, 122, 147, 158, 161, 197, 223, 224, 232, 261, 290, 304, 383, 395, 441, 452, 453, 460, 528, 536, 549, 568, 676, 684, 819, 930, 941, 962, 1003, 1021, 1216, 1221]}}, "density_of_states": {"bin_width_cm-1": 100, "percent_of_modes": [8, 16, 17, 7, 10, 11, 6, 0, 2, 10, 3, 6, 1], "percent_imaginary": 1.8}, "mean_frequency_cm-1": null, "zero_point_energy_meV_per_atom": null, "vibrational_entropy_J_per_K_mol_atoms": null, "isochoric_heat_capacity_J_per_K_mol_atoms": null}, "structure": {"cell": {"a": 7.986, "b": 5.323, "c": 7.121, "beta": 91.7}, "sites": [["Ca", "2a", 0, 0, 0], ["W", "2c", 0, 0, 0.5], ["P", "4i", 0.3624, 0, 0.731], ["O", "4i", 0.2431, 0, 0.5558], ["O", "4i", 0.2803, 0, 0.917], ["O", "8j", 0.0273, 0.2601, 0.2859]], "relaxed_in": "r²SCAN+U (U = 3 eV on W)", "starting_structure": "a guess, made by putting other elements into a known structure and scaling its cell"}, "ground_state": {"method": "r²SCAN+U", "program": "our DFT code", "energy_above_hull_meV_per_atom": 5, "magnetic_order": "antiferromagnetic"}, "notes_on_the_results": {"notes": ["There are imaginary modes at 4 of the 8 wavevectors that were calculated. The lowest calculated mode is 211i cm⁻¹ at the zone-boundary point q = (1, 0, 0). It has 100% of its kinetic energy on O. O moves furthest. So the crystal would distort at 0 K, unless zero-point motion prevents it. Heat can make such a structure stable, which harmonic phonons can't show.", "The sums over the modes don't count as values, since they need every mode to be real. With every imaginary mode, which is 1.8% of all, taken as a real one of the same size, the sums over the zone give a mean frequency of 474 cm⁻¹, a zero-point energy of 88.2 meV per atom, and at 298 K an entropy of 17.8 and a heat capacity of 16.6 J/(K·mol of atoms). The lowest gap in the spectrum runs from 500 to 511 cm⁻¹.", "The forces are those of its calculated antiferromagnetic order at 0 K.", "The remaining notes are on the crystal's structure and ground state.", "The lowest calculated mixture of competing phases rests on the fitted energy of W, with which that metal's compounds are usually off by 0.1 eV for each of its atoms, and seldom by over 0.3. Alloys and other metal-rich compounds of W are left out in r²SCAN+U, and one of them might lower the mixture."]}, "run_times": {"this_property": ["Our DFT code, r²SCAN+U single point, 178 runs (spin-polarised): from 18 s (24 atoms, 96 k-points) to 1.9 min (48 atoms, 48 k-points) on 16 vCPUs (AMD EPYC), summing to 2.8 h.", "Our DFT code, PBEsol+U single point, 3 runs (24 atoms, spin-polarised): from 9 s (45 k-points) to 20 s (160 k-points) on 16 vCPUs (AMD EPYC), summing to 39 s.", "Our DFT code, PBEsol+U single point, 2 runs (24 atoms, 24 k-points, spin-polarised, light settings): 11 to 14 s each on 4 vCPUs (AMD EPYC).", "Our DFT code, PBEsol+U search for the lowest filling of the orbitals, 2 runs (24 atoms, 12 k-points, spin-polarised, light settings): 11 to 51 s each on 4 vCPUs (AMD EPYC).", "Our DFT code, PBEsol+U relaxation (24 atoms, 45 k-points, spin-polarised, 7 steps): 20 s on 16 vCPUs (AMD EPYC).", "Our DFT code, PBEsol+U single point with band energies, 3 runs (24 atoms, 160 k-points, spin-polarised): from 22 s (bands at 30 k-points) to 40 s (bands at 146 k-points) on 16 vCPUs (AMD EPYC), summing to 86 s.", "Our DFT code, PBEsol+U DFPT permittivity and Born charges with their ground state (24 atoms, 54 k-points, further k-points of its own for the field's response, spin-polarised): 2.5 min on 16 vCPUs (AMD EPYC).", "phonopy, phonon spectrum and thermal properties from given force constants (12 atoms): 7 s on 4 vCPUs (AMD EPYC).", "phonopy, phonon density of states from given force constants (12 atoms): 4 s on 4 vCPUs (AMD EPYC).", "phonopy, phonon dispersion from given force constants (12 atoms): 2 s on 4 vCPUs (AMD EPYC).", "Together these used 46 vCPU-hours."]}}